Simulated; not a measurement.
{"formula": "CrPt8Ga2", "space_group": "C2/m", "property": "magnetic ground state among collinear orders", "method": {"name": "r²SCAN", "program": "dft", "known_error": "On metals of V to Ni other than oxides and halides in our tests, it told rightly whether a magnet has a net moment or is an antiferromagnet in 82 of 96, made strong magnets' net moments 14% too large on average, and gave moments to 13 of 22 that have no magnetic order. Its competing phases and elements may have used any of our builds. Put on one zero, their energies agreed within 0.13 meV per atom in nine of ten, but about one magnetic run in fifty ended in another state."}, "notes": ["The moments are spins alone, and a site's is that within a sphere whose radius is about 0.4 of its atom's shortest bond.", "A label such as Pt1 counts that element's sites, in the structure's order.", "The values with spin–orbit coupling rest on a further run, with no atom moved and the spins started along c. All the others leave it out.", "r²SCAN puts the magnetic metals Cr, Fe and Co too low in energy beside many of their compounds, so one that has been made can seem unstable, most of all where that element is among its competing phases.", "Plain r²SCAN's moments in the antiferromagnetic metals that we tested were about right where the measured ones are large, but 1 to 2 μB too high where those are about 2 μB or less. Plain r²SCAN also gives moments, small or large, to many metals that have no magnetic order."], "caution": "Some of these results are doubtful; see the notes after them.", "values": {"magnetic_order": "antiferromagnetic", "kind_of_order_is_decided_in_this_method": true, "net_moment_μB_per_formula_unit": 0.0, "site_moments_μB": {"Cr": [3.13, -3.13], "Pt1": [0.04, -0.04], "Pt4": [0.06, -0.06]}, "with_spin_orbit": {"sizes_of_spin_moments_μB": {"Cr": 3.13}}, "without_it_on_the_same_k_points": {"sizes_of_spin_moments_μB": {"Cr": 3.13}}, "list_of_orders": [{"order": "the ground state's order (spins opposed in none of the Cr–Cr pairs at 3.98 Å, all at 6.24 Å and none at 7.31 Å)", "energy_meV_per_magnetic_atom": -66}, {"order": "spins opposed in all of the Cr–Cr pairs at 3.98 Å, none at 6.24 Å and half at 7.31 Å", "energy_meV_per_magnetic_atom": -64}, {"order": "spins opposed in none of the Cr–Cr pairs at 3.98 Å, all at 6.24 Å and all at 7.31 Å", "energy_meV_per_magnetic_atom": -53}, {"order": "spins opposed in all of the Cr–Cr pairs at 3.98 Å, all at 6.24 Å and half at 7.31 Å", "energy_meV_per_magnetic_atom": -49}, {"order": "parallel spins", "energy_meV_per_magnetic_atom": 0}]}, "structure": {"cell": {"a": 14.031, "b": 3.979, "c": 6.262, "beta": 109.17}, "sites": [["Cr", "2a", 0, 0, 0], ["Pt", "4i", 0.0973, 0, 0.4602], ["Pt", "4i", 0.1769, 0, 0.9332], ["Pt", "4i", 0.3514, 0, 0.7839], ["Pt", "4i", 0.4562, 0, 0.2686], ["Ga", "4i", 0.2826, 0, 0.3456]], "relaxed_in": "r²SCAN", "starting_structure": "a calculated one from the Alexandria database"}, "ground_state": {"method": "r²SCAN", "program": "dft", "energy_above_hull_meV_per_atom": 83}, "notes_on_the_results": {"notes": ["By their coarse meshes of k-points, the list's energies can be several meV off.", "Spins are parallel out to 3.98 Å, and opposed in all of the Cr–Cr pairs at 6.26 Å and in none at 7.29 Å. The spins form alternating (001) layers, 5.9 Å apart.", "This is the lowest state found from six collinear starts. The list's distances and energies, per Cr, are from rougher runs with fewer k-points, on the structure relaxed from parallel spins. With the two compared states relaxed and with the full k-points, this state lies 68 meV per Cr below parallel spins. The list leaves out further states, from −27 up.", "By our own fit to the orders' energies, the Cr–Cr pairs at 3.98 Å favour opposed spins, yet this order has them parallel. So a non-collinear order, which this search leaves out, may be lower."]}}